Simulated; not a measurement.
{"formula": "Co3O4", "space_group": "Fd-3m", "property": "the electronic and static permittivities, Born charges and optical vibrations at Γ", "method": {"name": "the dielectric response, starting from the crystal as relaxed in r²SCAN0", "program": "our DFT code", "run_in": "PBEsol+U", "as_run": ["Perturbation theory here doesn't take r²SCAN0 with spin, so the crystal was relaxed again in PBEsol+U, with a U of 3.32 eV on Co. Its cell is then 0.4% larger, and its gap on the k-mesh is 1.94 eV."], "in_general": "Perturbation theory gives the electronic permittivity and Born charges, without dispersion corrections. Where it can't take the ground state's functional, the crystal is relaxed in another. Harmonic vibrations give the ions' part. Against measurements, r²SCAN's electronic permittivity was typically 5% off (HSE06's 2%), at worst 31% high or 66% low, and the top frequency 3%. Across 120 crystals, r²SCAN's static permittivity was typically 4% off below 20, and 21% above. Our DFT code gives the electrons' response and force constants. A repeat uses VASP. Our own scripts take slopes where VASP gives only forces or Berry phases, impose symmetry and sum rules, find the modes, and apply Gonze and Lee's formulas.", "caveats": ["In our tests on other crystals, without a U, PBEsol's electronic permittivity was typically 10% above measurement, and more at narrow gaps."]}, "notes": ["Perturbation theory here doesn't take r²SCAN0 with spin, so the crystal was relaxed again in PBEsol+U, with a U of 3.32 eV on Co. Its cell is then 0.4% larger, and its gap on the k-mesh is 1.94 eV. In our tests on other crystals, without a U, PBEsol's electronic permittivity was typically 10% above measurement, and more at narrow gaps.", "Our DFT code calculated the response to a field and the vibrations at Γ by perturbation theory in PBEsol+U, for the relaxed crystal, in its magnetic order and averaged over that order's domains."], "values": {"electronic_permittivity": 8.13, "static_permittivity": 11.1, "refractive_index": 2.852, "birefringence": 0, "lowest_optical_vibration_at_Γ_in_cm⁻¹": 197, "highest_vibration_at_Γ_without_the_longitudinal_shift_in_cm⁻¹": 698, "highest_vibration_at_Γ_with_the_longitudinal_shift_in_cm⁻¹": 699}, "structure": {"origin_choice": 2, "cell": {"a": 8.033}, "sites": [["Co", "8a", 0.125, 0.125, 0.125], ["Co", "16d", 0.5, 0.5, 0.5], ["O", "32e", 0.2643, 0.2643, 0.2643]], "relaxed_in": "r²SCAN0", "starting_structure": "a measured one from the Crystallography Open Database"}, "notes_on_the_results": {"notes": ["Electronic permittivity ε∞, with the ions held: 8.13. Well below the gap and above the vibrations, the mean gives a refractive index of 2.852.", "Born charges in e, as means over directions: Co1 +2.37, Co2 +2.33 (principal values +1.73, +1.73 and +3.53), O −1.76.", "Static permittivity, with the ions free and the cell held: 11.1. Of the 2.99 that the ions add to the mean, 1.65 comes from the vibration at 580 cm⁻¹ (kinetic energy 69% O and 31% Co), 0.72 from that at 222 cm⁻¹ (88% Co and 12% O) and 0.45 from that at 665 cm⁻¹ (85% O and 15% Co). The polar vibrations' mean frequency, weighted by what each adds and taken over inverse squares, is 372 cm⁻¹.", "Optical vibrations at Γ, without the longitudinal shift, in cm⁻¹: 197 (×3), 222* (×3), 240 (×3), 368 (×2), 394* (×3), 470 (×3), 478, 502 (×2), 529 (×2), 534 (×3), 539 (×3), 580* (×3), 625 (×3), 665* (×3), 681, 698. Those marked * are infrared-active. The lowest one's kinetic energy is 93% Co, and the highest one's 100% O. With the field that a long polar wave brings, the highest frequency in any direction is 699 cm⁻¹, and that vibration's kinetic energy is 78% O and 22% Co."]}, "run_times": {"this_calculation": ["Our DFT code, PBEsol+U single point, 2 runs (28 atoms, 32 k-points, spin-polarised): 35 to 36 s each on 4 vCPUs (Intel Xeon).", "Our DFT code, PBEsol+U single point (28 atoms, 196 k-points, spin-polarised): 34 s on 16 vCPUs (Intel Xeon).", "Our DFT code, PBEsol+U search for the lowest filling of the orbitals (28 atoms, 16 k-points, spin-polarised, light settings): 91 s on 4 vCPUs (Intel Xeon).", "Our DFT code, PBEsol+U relaxation (28 atoms, 32 k-points, spin-polarised, 4 steps): 55 s on 16 vCPUs (Intel Xeon).", "Our DFT code, PBEsol+U single point with band energies, 3 runs (28 atoms, 196 k-points, spin-polarised): from 27 s (bands at 19 k-points) to 56 s (bands at 48 k-points) on 16 vCPUs, summing to 2.2 min.", "Our DFT code, PBEsol+U DFPT Γ-point phonons, permittivity and Born charges with their ground state (28 atoms, 64 k-points, 128-point k-mesh for the field's response in a reduced basis, spin-polarised): 32 min on 16 vCPUs (AMD EPYC).", "Together these used 9.6 vCPU-hours."]}}